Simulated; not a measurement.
{"formula": "La6PdSb2", "space_group": "P-62m", "property": "magnetic moments under pressure", "method": {"name": "r²SCAN+rVV10, from cells of slightly less and more volume with the shape and atoms relaxed, at 0 K", "program": "dft", "known_error": "In our tests of r²SCAN on three strongly magnetic metals, the net moment's fall with pressure was within 12% of the measured one in two of them, but three times too small in YFe₂, and in 29 crystals whose d ln m/d ln V was 1 or more, another meta-GGA found no magnetic order in half, and typically differed by a factor of two in the rest."}, "notes": ["The values leave out spin–orbit coupling.", "The remaining notes are on the crystal's structure and ground state.", "r²SCAN+rVV10 can give a metal moments that are too large, or that the real one lacks, and can choose the wrong order."], "caution": "The crystal's structure or ground state is in some doubt; see the notes after the results.", "values": {"log_moment_slope_with_log_volume": 3.51, "hydrostatic_bulk_modulus_GPa": 47.6}, "structure": {"cell": {"a": 8.769, "c": 4.238}, "sites": [["La", "3f", 0.4147, 0, 0], ["La", "3g", 0.7544, 0, 0.5], ["Pd", "1a", 0, 0, 0], ["Sb", "2d", "1/3", "2/3", 0.5]], "relaxed_in": "r²SCAN+rVV10", "starting_structure": "a calculated one from the Alexandria database"}, "ground_state": {"method": "r²SCAN+rVV10", "program": "dft", "energy_above_hull_meV_per_atom": 36, "magnetic_order": "ferrimagnetic"}, "notes_on_the_results": {"notes": ["With 2% less and more volume (steps of 0.02 in ln V), and the shape and atoms relaxed, in the same magnetic order, the pressure changes by +0.98 and −0.92 GPa, which is a bulk modulus of 47.6 GPa. Each 1% of volume changes a by 0.27% and c by 0.46%.", "The integral of the spin density's size, which is 0.34 μB per atom, changes by −7.42% when squeezed and by +6.62% when stretched, so d ln m/d ln V is 3.51. The net moment changes by −0.089 and +0.105 μB per formula unit.", "The remaining notes are on the crystal's structure and ground state.", "In its magnetic order, a distortion shifts atoms by up to 0.02 Å, which is averaged out in the structure that is given."]}, "run_times": {"this_property": ["r²SCAN+rVV10 relaxation in a fixed cell, 8 runs (9 atoms, 360 k-points, spin-polarised): from 91 s (2 steps) to 7.4 min (4 steps) on 16 vCPUs (AMD EPYC), summing to 24 min."]}}